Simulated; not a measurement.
{"title": "The residual resistivity of amorphous Ti30Si45O25", "composition, at.%": {"Ti": 30.0, "Si": 45.0, "O": 25.0}, "series": ["The residual resistivity of amorphous Ti–Si–O with Ti:Si about 2:3", "The residual resistivity of amorphous Ti–Si–O with about 25 at.% O"], "method": "The Kubo–Greenwood formula, summed by our own script on the levels and velocities of plane-wave PAW DFT in VASP 6.6.1, in r²SCAN, PBEsol and LDA, all on structures that PBEsol relaxed at 520 eV on 2×2×2 k-points. Each method has one self-consistent run on each cell, on 8 other inequivalent k-points, at 400 eV, with a Gaussian smearing of 0.1 eV and the PBE PAW datasets O, Si and Ti_pv. The runs have no spin, and no moments were tried. A periodic cell conducts perfectly by itself, so each one's conductivity, as a mean over directions, was summed with an added scattering rate η of 0.1 to 0.5 eV (a Lorentzian's half width), and fitted to 1/(ρ + aη) + cη. The result is the cells' mean ρ, and the extrapolation is our own. The atoms are at rest, so it leaves out phonons, as well as grain boundaries, surfaces, spin–orbit coupling and localisation beyond the cell.", "structures found by": "Three glasses of 140 atoms in a cube were quenched on the learned potential PET-MAD-XS, which has no spin, with every mass set to 40 u. Each random packing was held at 3200 K for 4 ps, cooled to 960 K at a fixed volume, in 20 ps, and then further at zero pressure. The learned potential PET-MAD relaxed its atoms, and PBEsol then relaxed those and its volume. That is a far faster quench than any real one, and a deposited film may be less dense, differently ordered, partly crystalline or of several phases.", "our tests": "We haven't tested the size of the glass's cell, or the speed of its quench.", "lab check": "This method missed its lab check on glasses. r²SCAN (or PBEsol, for one with moments) was off by a factor of 1.5 on average, where our limit for passing is 1.35, against the measured resistivities of 14 amorphous alloys of transition metals with Si, Al or N. It was too low for 12 of them, and sevenfold too low for the richest in Si. It also put two of Ti with Si in the wrong order, among three pairs that differ only in composition. All were of two elements, only one had N, and none had Cu, Ru, Rh, Ir, B, C, O or two transition metals.", "doubts": ["In our lab check, glasses with 65% of Si or more came out too low, by up to sevenfold.", "Some of these results are doubtful; see the notes after them."], "results": {"r²SCAN": {"the residual resistivity, in µΩ·cm": 268, "the same from each cell alone, µΩ·cm": [238, 274, 293], "the same from η of 0.2 to 0.6 eV, µΩ·cm": 262, "states at the Fermi level, per eV and atom": 0.4}, "PBEsol": {"the residual resistivity, in µΩ·cm": 248, "the same from each cell alone, µΩ·cm": [228, 252, 266], "the same from η of 0.2 to 0.6 eV, µΩ·cm": 241, "states at the Fermi level, per eV and atom": 0.44}, "LDA": {"the residual resistivity, in µΩ·cm": 248, "the same from each cell alone, µΩ·cm": [228, 251, 264], "the same from η of 0.2 to 0.6 eV, µΩ·cm": 240, "states at the Fermi level, per eV and atom": 0.45}}, "the methods' range, as % of their mean": 8, "each element's rough share of the states at the Fermi level within the atoms' spheres, in r²SCAN, %": {"Ti": 81, "Si": 14, "O": 5}, "the relaxed cells, in PBEsol": {"density, g/cm³": 3.66, "shortest and typical distance from an atom of the first element to the nearest of the second, Å": {"O–O": [2.36, 2.56], "O–Ti": [1.78, 1.91], "O–Si": [1.59, 2.98], "Ti–Ti": [2.75, 2.93], "Ti–Si": [2.4, 2.57], "Si–Si": [2.27, 2.38]}}, "the first cell": {"vectors, Å": [[12.552, 0.0, 0.0], [0.0, 12.552, 0.0], [0.0, 0.0, 12.552]], "atoms, Å": [["O", 11.67, 10.65, 12.19], ["O", 8.94, 8.45, 1.02], ["O", 0.22, 6.01, 4.2], ["O", 12.16, 1.71, 6.08], ["O", 9.95, 4.7, 7.41], ["O", 10.72, 7.93, 3.47], ["O", 10.77, 3.75, 5.11], ["O", 4.46, 11.42, 3.25], ["O", 12.21, 8.23, 0.71], ["O", 10.63, 10.04, 1.98], ["O", 1.2, 11.45, 7.46], ["O", 0.54, 4.61, 6.79], ["O", 12.52, 8.97, 10.22], ["O", 11.99, 1.82, 3.51], ["O", 10.02, 6.21, 0.97], ["O", 7.31, 10.56, 1.41], ["O", 9.51, 1.11, 4.38], ["O", 0.44, 5.75, 1.59], ["O", 9.65, 12.1, 0.34], ["O", 2.02, 1.67, 6.31], ["O", 10.57, 6.84, 5.81], ["O", 6.54, 8.0, 1.27], ["O", 0.66, 3.25, 1.51], ["O", 1.66, 0.77, 0.99], ["O", 1.16, 3.59, 4.39], ["O", 10.44, 2.29, 1.53], ["O", 11.06, 6.89, 8.8], ["O", 10.92, 9.28, 5.64], ["O", 9.83, 2.07, 6.91], ["O", 8.88, 9.84, 3.88], ["O", 11.23, 11.67, 4.74], ["O", 11.97, 12.25, 1.63], ["O", 6.8, 11.96, 4.1], ["O", 3.8, 12.26, 6.82], ["O", 10.91, 4.44, 2.79], ["Si", 5.43, 7.54, 9.69], ["Si", 6.95, 1.48, 11.57], ["Si", 5.58, 2.13, 5.52], ["Si", 7.36, 6.49, 6.15], ["Si", 7.99, 6.25, 3.46], ["Si", 0.93, 9.48, 3.54], ["Si", 5.77, 3.11, 7.79], ["Si", 2.22, 11.27, 10.62], ["Si", 1.78, 11.58, 4.44], ["Si", 8.92, 3.02, 9.86], ["Si", 7.77, 3.31, 2.53], ["Si", 3.29, 5.14, 2.91], ["Si", 3.7, 1.94, 3.95], ["Si", 8.95, 11.38, 7.11], ["Si", 10.6, 3.85, 11.41], ["Si", 4.53, 11.62, 11.3], ["Si", 2.83, 8.18, 8.26], ["Si", 3.87, 7.04, 4.48], ["Si", 6.17, 10.83, 9.81], ["Si", 8.17, 2.32, 6.92], ["Si", 6.63, 0.42, 9.08], ["Si", 6.98, 0.21, 6.79], ["Si", 1.6, 6.59, 11.64], ["Si", 5.56, 4.13, 2.19], ["Si", 3.92, 3.92, 5.34], ["Si", 5.85, 5.27, 4.7], ["Si", 2.09, 8.38, 5.31], ["Si", 2.38, 1.58, 9.41], ["Si", 2.04, 10.24, 1.49], ["Si", 3.67, 8.45, 1.67], ["Si", 6.4, 8.18, 4.64], ["Si", 10.86, 12.33, 8.39], ["Si", 3.52, 9.67, 12.12], ["Si", 7.58, 3.7, 4.99], ["Si", 6.44, 4.12, 10.17], ["Si", 1.52, 5.41, 7.94], ["Si", 5.3, 5.52, 8.35], ["Si", 5.86, 5.39, 0.16], ["Si", 8.23, 8.95, 7.16], ["Si", 3.28, 3.97, 8.66], ["Si", 3.66, 2.79, 1.67], ["Si", 7.59, 7.87, 10.89], ["Si", 11.73, 1.56, 11.42], ["Si", 8.5, 5.61, 10.53], ["Si", 8.82, 0.71, 9.9], ["Si", 0.35, 4.77, 10.59], ["Si", 4.82, 1.74, 9.89], ["Si", 10.01, 10.06, 8.84], ["Si", 2.56, 3.45, 10.94], ["Si", 7.18, 1.27, 1.55], ["Si", 3.64, 6.35, 6.81], ["Si", 12.23, 2.71, 9.32], ["Si", 7.54, 7.14, 8.52], ["Si", 0.37, 0.19, 9.98], ["Si", 5.09, 0.6, 0.55], ["Si", 0.73, 8.48, 7.19], ["Si", 4.88, 9.46, 8.32], ["Si", 5.31, 9.72, 6.04], ["Si", 8.32, 10.09, 10.55], ["Si", 3.13, 7.94, 10.59], ["Si", 7.75, 3.84, 12.36], ["Si", 10.9, 11.24, 0.99], ["Si", 3.57, 6.31, 0.75], ["Ti", 8.1, 6.67, 0.69], ["Ti", 10.84, 10.08, 3.9], ["Ti", 2.85, 10.58, 6.78], ["Ti", 12.19, 7.71, 4.88], ["Ti", 7.63, 1.17, 4.22], ["Ti", 12.39, 1.62, 1.67], ["Ti", 9.65, 5.19, 5.58], ["Ti", 1.8, 4.58, 0.61], ["Ti", 7.56, 10.52, 5.21], ["Ti", 4.85, 12.26, 5.14], ["Ti", 10.62, 0.51, 5.91], ["Ti", 10.59, 7.9, 1.6], ["Ti", 1.03, 1.74, 4.64], ["Ti", 7.7, 11.72, 12.48], ["Ti", 10.51, 11.75, 10.87], ["Ti", 10.16, 2.72, 3.53], ["Ti", 0.3, 7.23, 9.43], ["Ti", 5.09, 3.1, 12.07], ["Ti", 0.68, 0.83, 7.51], ["Ti", 3.64, 9.75, 3.88], ["Ti", 3.06, 0.12, 2.4], ["Ti", 0.63, 12.1, 12.43], ["Ti", 12.49, 10.75, 6.08], ["Ti", 4.08, 5.54, 10.83], ["Ti", 10.83, 8.14, 7.35], ["Ti", 7.65, 8.9, 2.53], ["Ti", 5.56, 6.75, 2.54], ["Ti", 9.17, 8.07, 4.94], ["Ti", 0.18, 10.41, 8.93], ["Ti", 1.72, 5.35, 5.21], ["Ti", 3.67, 1.63, 7.23], ["Ti", 0.18, 4.52, 2.99], ["Ti", 2.88, 1.08, 11.94], ["Ti", 1.22, 7.46, 1.63], ["Ti", 9.8, 4.32, 1.27], ["Ti", 5.38, 7.8, 12.29], ["Ti", 6.13, 11.69, 2.35], ["Ti", 0.76, 9.13, 11.91], ["Ti", 10.62, 5.07, 9.2], ["Ti", 9.37, 1.74, 12.42], ["Ti", 7.83, 4.6, 8.04], ["Ti", 11.41, 3.35, 6.93]]}, "notes_on_the_results": {"doubts": ["Its elements have begun to part, on the scale of the whole cell, so the value may depend on the cell's size."]}, "run_times": ["melting and quenching, on the learned potential PET-MAD-XS, 3 runs (140 atoms): 978 to 1,224 s each on 4 vCPUs (AMD EPYC, Intel Xeon).", "relaxations with the learned potential PET-MAD, and not DFT, 3 runs (140 atoms): 54 to 59 s each on 4 vCPUs (Intel Xeon).", "PBEsol relaxation, in VASP, 6 runs (140 atoms): 295 to 3,486 s each on 32 vCPUs (AMD EPYC, Intel Xeon).", "r²SCAN single point with optical matrix elements, in VASP, 3 runs (140 atoms): 1,183 to 2,481 s each on 32 vCPUs (AMD EPYC, Intel Xeon).", "PBEsol single point with optical matrix elements, in VASP, 3 runs (140 atoms): 526 to 1,081 s each on 32 vCPUs (AMD EPYC).", "LDA single point with optical matrix elements, in VASP, 3 runs (140 atoms): 538 to 837 s each on 32 vCPUs (AMD EPYC, Intel Xeon)."]}